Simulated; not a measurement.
{"formula": "BiTiTeO6", "space_group": "P-31c", "property": "effective masses", "method": {"name": "r²SCAN without spin–orbit coupling or phonons, as the bare bands' conductivity masses, averaged over each edge's carriers at 300 K", "program": "The DFT code and BoltzTraP2 26.3.1", "known_error": "Our tests don't cover masses that fail their checks, or that are from a gap under 0.1 eV."}, "notes": ["Carrier masses, by BoltzTraP2 on the DFT code's bands in r²SCAN without spin–orbit coupling, whose gap is 0.09 eV. They are averaged over the carriers in all of a band edge's valleys at 300 K, with one relaxation time. Below, k is in the reciprocal axes of the conventional cell. The figures in these notes are only a guide, and aren't given as values.", "The remaining notes are on the crystal's structure and ground state.", "r²SCAN can choose the wrong magnetic order, or give one to a crystal that really has none."], "caution": "Some of these results are doubtful; see the notes after them.", "values": {"electron_mass_mₑ": null, "hole_mass_mₑ": null}, "structure": {"cell": {"a": 5.302, "c": 9.88}, "sites": [["Bi", "2b", 0, 0, 0], ["Ti", "2c", "1/3", "2/3", 0.25], ["Te", "2d", "2/3", "1/3", 0.25], ["O", "12i", 0.0054, 0.3705, 0.1405]], "relaxed_in": "r²SCAN", "starting_structure": "a calculated one from the Alexandria database"}, "ground_state": {"method": "r²SCAN", "program": "dft", "energy_above_hull_meV_per_atom": 128, "magnetic_order": "antiferromagnetic"}, "notes_on_the_results": {"notes": ["Electrons, whose edge lies at A: 1.15 mₑ in the ab plane and 0.74 along c, with a harmonic mean of 0.97. Their density-of-states mass, with all bands and valleys, is 0.86 mₑ. At the edge's own wavevector, the next band of its spin lies 1.27 eV higher. Among the states within 0.1 eV of the edge, that vertical distance falls to about 1.13 eV.", "Holes, whose edge lies at a point near k = (0.2, 0.17, 0.33): 4.02 mₑ in the ab plane and 39.8 along c, with a harmonic mean of 5.74. Their density-of-states mass, with all bands and valleys, is 16.1 mₑ. At the edge's own wavevector, the next band of its spin lies 2.43 eV lower. Among the states within 0.1 eV of the edge, that vertical distance falls to about 2.12 eV.", "With a gap under 0.1 eV the masses are unsure, since a slight error in the levels could close it, or change a light mass greatly.", "The remaining notes are on the crystal's structure and ground state.", "In r²SCAN, a gap as narrow as this crystal's is often half the real one, or less."]}, "run_times": {"this_property": ["r²SCAN single point with band energies, 6 runs (18 atoms, 196 k-points, spin-polarised): from 11 s (bands at 1 k-point) to 83 s (bands at 320 k-points) on 16 vCPUs (AMD EPYC), summing to 4.0 min.", "BoltzTraP2, band interpolation and Boltzmann transport (18 atoms, 4 bands, 297 irreducible k-points): 5 s on 4 vCPUs (AMD EPYC).", "Together these used 65 vCPU-minutes."]}}